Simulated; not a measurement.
{"formula": "Ca2MnAl2Si4BO16", "space_group": "P-1", "property": "Bader charges", "method": {"name": "r²SCAN+U (U = 1.7 eV on Mn), with Bader's analysis of the density", "program": "our DFT code", "known_error": "In our tests on over 100 crystals, our DFT code's and VASP's mean charges of an element differed by 0.01 e in the median, and by about 0.3 e at most, in perchlorates, where our DFT code's match a calculation with all the electrons."}, "notes": ["Sites are numbered by element in the order of the structure's list, and are given only where an element's atoms differ by 0.05 e or more.", "A Bader charge is not an oxidation state: in a salt it's usually smaller, and in an alloy it also counts how the atoms share the space.", "Our own script averages the atoms' charges, and gives any maximum of the density on a bond between two like atoms of a non-metal or metalloid to those atoms.", "The remaining notes are on the crystal's structure and ground state.", "In our tests on oxides, the gap in r²SCAN with a U missed measured ones by 0.5 eV on average, and was about as often too wide as too narrow.", "r²SCAN+U can choose the wrong magnetic order, or give one to a crystal that really has none."], "values": {"mean_charges_e": {"Ca": 1.65, "Mn": 1.57, "Al": 2.6, "Si": 3.33, "B": 2.44, "O": -1.61}, "charges_of_unlike_sites_e": {"O1": -1.65, "O2": -1.66, "O3": -1.01, "O4": -1.63, "O5": -1.7, "O6": -1.67, "O7": -1.6, "O8": -1.6, "O9": -1.63, "O10": -1.67, "O11": -1.65, "O12": -1.71, "O13": -1.7, "O14": -1.66, "O15": -1.64, "O16": -1.65}, "mean_basin_volumes_Å3": {"Ca": 12.3, "Mn": 10.7, "Al": 3.2, "Si": 2.8, "B": 1.2, "O": 14.5}}, "structure": {"cell": {"a": 7.167, "b": 8.994, "c": 9.205, "alpha": 88.15, "beta": 76.69, "gamma": 82}, "sites": [["Ca", "2i", 0.1863, 0.4227, 0.1025], ["Ca", "2i", 0.245, 0.8894, 0.6605], ["Mn", "2i", 0.2277, 0.6132, 0.4135], ["Al", "2i", 0.0519, 0.2417, 0.7999], ["Al", "2i", 0.353, 0.076, 0.9351], ["Si", "2i", 0.2173, 0.2636, 0.4497], ["Si", "2i", 0.2183, 0.9765, 0.2765], ["Si", "2i", 0.3006, 0.507, 0.7489], ["Si", "2i", 0.3587, 0.7318, 0.9826], ["B", "2i", 0.4644, 0.2111, 0.6333], ["O", "2i", 0.0203, 0.9357, 0.2467], ["O", "2i", 0.0619, 0.3111, 0.6041], ["O", "2i", 0.1003, 0.1848, 0.993], ["O", "2i", 0.1225, 0.4276, 0.8501], ["O", "2i", 0.1369, 0.1299, 0.3745], ["O", "2i", 0.2071, 0.6812, 0.1309], ["O", "2i", 0.2273, 0.6342, 0.6405], ["O", "2i", 0.2375, 0.4018, 0.3374], ["O", "2i", 0.2849, 0.8841, 0.9002], ["O", "2i", 0.3276, 0.1423, 0.7444], ["O", "2i", 0.3246, 0.8551, 0.3815], ["O", "2i", 0.3794, 0.0032, 0.1273], ["O", "2i", 0.3924, 0.5844, 0.8712], ["O", "2i", 0.4255, 0.1881, 0.4848], ["O", "2i", 0.4338, 0.2558, 0.9819], ["O", "2i", 0.4631, 0.3747, 0.6583]], "relaxed_in": "r²SCAN+U (U = 1.7 eV on Mn)", "starting_structure": "a calculated one from the Materials Project"}, "ground_state": {"method": "r²SCAN+U", "program": "our DFT code", "energy_above_hull_meV_per_atom": 77, "magnetic_order": "antiferromagnetic"}, "run_times": {"this_property": ["Our DFT code, r²SCAN+U single point with Bader charges (104 atoms, 40 k-points, spin-polarised): 12 min on 16 vCPUs (AMD EPYC)."]}}